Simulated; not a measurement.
{"formula": "Lu2FeB6", "space_group": "Pbam", "property": "magnetic ground state among collinear orders", "method": {"name": "r²SCAN", "program": "dft", "known_error": "On metals of V to Ni other than oxides and halides in our tests, it told rightly whether a magnet has a net moment or is an antiferromagnet in 82 of 96, made strong magnets' net moments 14% too large on average, and gave moments to 13 of 22 that have no magnetic order. Its competing phases and elements may have used any of our builds. Put on one zero, their energies agreed within 0.13 meV per atom in nine of ten, but about one magnetic run in fifty ended in another state."}, "structure": {"cell": {"a": 8.943, "b": 11.285, "c": 3.447}, "sites": [["Lu", "4g", 0.0569, 0.129, 0], ["Lu", "4g", 0.1774, 0.4148, 0], ["Fe", "4g", 0.1385, 0.6796, 0], ["B", "4h", 0.0159, 0.2882, 0.5], ["B", "4h", 0.0538, 0.5674, 0.5], ["B", "4h", 0.1073, 0.9706, 0.5], ["B", "4h", 0.1318, 0.8146, 0.5], ["B", "4h", 0.2094, 0.2345, 0.5], ["B", "4h", 0.2528, 0.0813, 0.5]], "relaxed_in": "r²SCAN", "starting_structure": "a measured one from the Crystallography Open Database"}, "values": {"magnetic_order": "none", "kind_of_order_is_decided_in_this_method": true, "net_moment_μB_per_formula_unit": 0.0}, "ground_state": {"method": "r²SCAN", "program": "dft", "energy_above_hull_meV_per_atom": 0}, "notes_on_the_results": {"notes": ["No lower state came from starting with parallel or opposed spins."]}}